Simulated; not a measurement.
{"formula": "Bi2Te7Cl8", "space_group": "P-1", "property": "band gap", "method": {"name": "HSE06, without phonons or spin–orbit coupling, but for the values that name the coupling", "program": "dft", "known_error": "In our tests on 150 semiconductors to which it gave 1 to 4 eV, HSE06 missed the measured gap by 0.3 eV on average, and was up to about 1 eV too narrow in ionic ones."}, "notes": ["The change that spin–orbit coupling makes to the gap is from HSE06 made self-consistent with it.", "In our tests on 16 gaps under 4 eV, HSE06 with the coupling was 0.2 eV narrower than measured on average, and it can be 1 eV narrower in an ionic crystal.", "Coordinates of k are in the reciprocal axes of the conventional cell."], "caution": "The crystal's structure or ground state is in some doubt; see the notes after the results.", "values": {"band_gap_eV": 1.08, "gap_type": "direct", "valence_top_at": "zone-boundary point k = (0.5, −0.5, 0)", "conduction_bottom_at": "zone-boundary point k = (0.5, −0.5, 0)", "least_direct_gap_eV": 1.08, "band_gap_with_spin_orbit_eV": 0.98, "least_direct_gap_with_spin_orbit_eV": 0.98}, "structure": {"cell": {"a": 5.465, "b": 13.225, "c": 14.913, "alpha": 102.71, "beta": 95.05, "gamma": 96.7}, "sites": [["Bi", "2i", 0.0849, 0.4078, 0.1108], ["Bi", "2i", 0.199, 0.7404, 0.2245], ["Te", "2i", 0.0587, 0.651, 0.5462], ["Te", "2i", 0.1688, 0.9616, 0.6512], ["Te", "2i", 0.1835, 0.0158, 0.9332], ["Te", "2i", 0.2266, 0.159, 0.4676], ["Te", "2i", 0.3589, 0.4911, 0.5723], ["Te", "2i", 0.4452, 0.8514, 0.9379], ["Te", "2i", 0.4695, 0.8112, 0.6691], ["Cl", "2i", -0.0005, 0.759, 0.8086], ["Cl", "2i", 0.096, 0.5483, 0.2801], ["Cl", "2i", 0.1572, 0.2638, 0.9602], ["Cl", "2i", 0.2064, 0.8506, 0.3911], ["Cl", "2i", 0.284, 0.5781, 0.0559], ["Cl", "2i", 0.3497, 0.9212, 0.1883], ["Cl", "2i", 0.351, 0.2764, 0.729], ["Cl", "2i", 0.465, 0.6001, 0.8291]], "relaxed_in": "r²SCAN+rVV10", "starting_structure": "a measured one from the Crystallography Open Database"}, "ground_state": {"method": "r²SCAN+rVV10", "program": "dft", "energy_above_hull_meV_per_atom": 0, "band_gap_eV": 0.72, "band_gap_with_spin_orbit_eV": 0.65, "magnetic_order": "none"}, "notes_on_the_results": {"notes": ["The conduction bands are as low at the zone-boundary point k = (0.5, 0, 0), to within 0.01 eV.", "The coupling changes the ground state's gap by at most a third, and on average narrows its direct gaps by under a third of the least one, so the bands are taken not to be inverted by it.", "The remaining notes are on the crystal's structure and ground state.", "The ground state's band edges weren't searched for again with spin–orbit coupling, so its gap with that may be too wide."]}, "run_times": {"this_property": ["HSE06 single point with band energies, 2 runs (34 atoms): 59 s (6 k-points, bands at 6 k-points) and 87 s (12 k-points, bands at 4 k-points) on 32 vCPUs (AMD EPYC).", "HSE06+SOC single point with band energies (34 atoms, 12 k-points, bands at 2 k-points): 8.2 min on 32 vCPUs (AMD EPYC).", "Together these used 5.7 vCPU-hours."]}}